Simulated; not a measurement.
{"layers_of": "Cl", "formula": "Cl", "series": "Only the coverage changes.", "face": "RuAl(110)", "about": "Part of a network of reactions for the thermal atomic layer deposition of RuAl on itself. The slab was cut from the crystal at rev-vdW-DF2's lattice (a = 2.993 Å), and is 6.3 Å thick, with its lowest 50% of atoms held and Al and Ru outermost. In rev-vdW-DF2 its surface energy is 42% above that of the lowest face that was tried, (100), at chemical potentials midway between those of the film's equilibria with its two neighbouring solids. In rev-vdW-DF2's tests of this slab with Cl, CO and an adatom, a finer k-mesh than the energies' moved an energy of adsorption by up to 0.007 eV (0.4%), a wider cell (where the site was the same) by 0.01 eV (0.6%), and more held layers by 0.05 eV (2.7%), where the percentages are of those energies' mean size. The clean slab has no moment in rev-vdW-DF2, but r²SCAN+rVV10 has a magnetic state that is 1 meV an atom lower, which isn't used.", "method": "Plane-wave PAW DFT in our DFT code. rev-vdW-DF2 made the structures and vibrations, from starts that learned potentials proposed, and r²SCAN+rVV10, optB88-vdW and RPBE are single points on those structures. optB88-vdW is close kin to rev-vdW-DF2, so their agreement shows little. RPBE has no dispersion, so it binds large fragments too weakly, to the slab and to each other. A star marks what is adsorbed. Energies are electronic, with no zero-point energy unless they say so. PET-MAD ran with D3 dispersion. The slab is Al32Ru32, with its lowest 32 atoms held, in a cell of 1.01 nm² by 22.5 Å, with a dipole correction. Its k-mesh is 2×2 shifted for structures and 3×3 for energies, which are extrapolated from a Gaussian smearing of 0.2 eV. Each energy had a search for lower electronic states. rev-vdW-DF2's also tested for a magnet, and the other methods have spin only where it found one. Each layer is the lowest that was found with every copy whole and touching the slab, and with no atom of the slab over about 1.8 Å from its site. It has to repeat with the cell, so an order that doesn't fit is missed. Copies may not come within bonding distance, of about 1.25 single bonds, except by metal, Si or B atoms, or as bare P. Nothing here tests a layer against breaking up, or against a compound of the film.", "known_errors": ["Against 9 binding energies of H, O and small molecules on Ru, Rh and Ir, derived from measurements, the mean absolute error was 0.33 eV (29% of the mean size) in rev-vdW-DF2, 0.49 (43%) in r²SCAN+rVV10, 0.33 (29%) in optB88-vdW and 0.29 (25%) in RPBE. In rev-vdW-DF2, all of them were too strong. RPBE's error is mostly that of NH₃ and two alkanes, which it binds too weakly or not at all. In rev-vdW-DF2, 7 differences between them of over 0.2 eV (0.61 on average) were 25% off, and 100% had the right sign. So rev-vdW-DF2 missed our pass mark (0.2 eV and 25%, with differences under 50% off and 85% right in sign). Trends between faces are barely tested. No measured case had a halogen, a precursor or a large ligand, or was on Mo or a compound.", "Against the 7 densest layers seen in vacuum on Ru and Rh, the mean absolute error was 0.10 of a layer (17% of the mean size) in rev-vdW-DF2, 0.14 (23%) in r²SCAN+rVV10, 0.10 (17%) in optB88-vdW and 0.08 (14%) in RPBE. Ours end where one more molecule binds by under 30 kT, partly at assumed temperatures, and Cl's and Br's were 56% and 31% too dense in rev-vdW-DF2, though slow sticking may limit the measured ones. Against 2 measured falls of binding with coverage on Ru, the mean absolute error was 0.18 eV (41% of the mean size) in rev-vdW-DF2, 0.15 (34%) in r²SCAN+rVV10, 0.18 (40%) in optB88-vdW and 0.07 (16%) in RPBE. So rev-vdW-DF2 met our pass mark (20% in the layers, and 0.2 eV and 50% in the falls). No measured case was of a large ligand, or on Mo or a compound.", "For 42 random fragments and faces, a search twice as long from another seed differed by 0.010 eV a copy on average over 216 counts (4% of their mean change with coverage), and 0.24 at worst, where no atom of the slab had moved by over 0.8 Å. Where one had, it was 0.037 eV a copy on average over 69 counts (11% of their mean change with coverage), and 0.23 at worst.", "In 54 random cases with no spin in the narrower cells, VASP's r²SCAN+rVV10 gave the changes in a copy's mean energy with coverage within 0.011 eV of this program's on average (2.4% of their mean size), and 0.05 eV at worst."], "search": "At each count the learned potential PET-MAD began 64 to 80 relaxations, of ordered and random arrangements and of changes to the lowest. Another learned potential also ranked the lowest, with short anneals. DFT relaxed up to 4 of each count, and a lower one may exist.", "reaction": "½ Cl2(g) → Cl*", "how_to_read": "A further copy's energy is the mean for those added since the row before. Structures have z from the clean slab's highest atom. Only the last listed copy vibrates, with everything else still, and it needn't be a typical one.", "clean_face_in_rev-vdW-DF2": {"sides_Å": [[10.37, 0.0], [-3.46, 9.77]], "repeats_of_its_smallest_cell": 8, "work_function_eV": 4.91, "highest_atoms_Å": "Al 6.91 6.11 -2.12; Al 1.73 6.11 -2.12; Al 5.18 3.67 -2.12; Al 8.64 1.22 -2.12; Al 0.00 3.67 -2.12; Al 3.46 1.22 -2.12; Al 3.46 8.55 -2.12; Al -1.73 8.55 -2.12; Ru 4.32 6.11 -2.13; Ru -0.86 6.11 -2.13; Ru 2.59 3.67 -2.13; Ru 6.05 1.22 -2.13; Ru 7.78 3.67 -2.13; Ru 0.86 1.22 -2.13; Ru 0.86 8.55 -2.13; Ru 6.05 8.55 -2.13; Al 5.18 7.33 0.00; Al 0.00 7.33 0.00; Al 3.46 4.89 0.00; Al 6.91 2.44 0.00; Al -1.72 4.88 0.00; Al 1.73 2.44 0.00; Al 5.18 0.00 0.00; Al 0.00 0.00 0.00; Ru 6.05 4.89 -0.03; Ru 0.87 4.89 -0.03; Ru 4.32 2.44 -0.03; Ru 7.78 0.00 -0.03; Ru -0.86 2.44 -0.03; Ru 2.59 0.00 -0.03; Ru 2.59 7.33 -0.03; Ru -2.59 7.33 -0.03"}, "layers": [{"copies": 1, "per_nm²": 1.0, "each_further_copy_eV": {"rev-vdW-DF2": -2.28, "r²SCAN+rVV10": -2.51, "optB88-vdW": -2.27, "RPBE": -1.84, "range": "0.67 eV, 30% of their mean size (0.24 eV without RPBE)", "signs": "agree"}, "in_rev-vdW-DF2": {"copies_by_their_bonds": {"Cl to 1 Al and 2 Ru": 1}, "bonds_to_the_slab_Å": {"Cl–Al": "2.45", "Cl–Ru": "2.48"}, "mean_bader_charge_e": -0.62, "work_function_eV": 4.98, "largest_move_of_a_slab_atom_Å": 0.09, "the_last_copy's_wavenumbers_cm-1": "94 146 218", "structure_Å": "Cl 9.20 0.83 1.89"}}, {"copies": 3, "per_nm²": 3.0, "each_further_copy_eV": {"rev-vdW-DF2": -2.29, "r²SCAN+rVV10": -2.57, "optB88-vdW": -2.28, "RPBE": -1.82, "range": "0.75 eV, 33% of their mean size (0.29 eV without RPBE)", "signs": "agree"}, "mean_of_all_copies_eV": {"rev-vdW-DF2": -2.29, "r²SCAN+rVV10": -2.55, "optB88-vdW": -2.28, "RPBE": -1.82}, "in_rev-vdW-DF2": {"copies_by_their_bonds": {"Cl to 1 Al and 2 Ru": 3}, "bonds_to_the_slab_Å": {"Cl–Al": "2.40 to 2.44", "Cl–Ru": "2.45 to 2.48"}, "to_the_nearest_other_copy_Å": "4.08", "mean_bader_charge_e": -0.61, "work_function_eV": 4.97, "largest_move_of_a_slab_atom_Å": 0.13, "the_last_copy's_wavenumbers_cm-1": "106 159 222", "structure_Å": "Cl 2.82 1.67 1.86; Cl 2.24 5.71 1.84; Cl 9.19 0.87 1.84"}}, {"copies": 5, "per_nm²": 4.9, "each_further_copy_eV": {"rev-vdW-DF2": -2.25, "r²SCAN+rVV10": -2.5, "optB88-vdW": -2.26, "RPBE": -1.76, "range": "0.74 eV, 34% of their mean size (0.25 eV without RPBE)", "signs": "agree"}, "mean_of_all_copies_eV": {"rev-vdW-DF2": -2.27, "r²SCAN+rVV10": -2.53, "optB88-vdW": -2.27, "RPBE": -1.8}, "in_rev-vdW-DF2": {"copies_by_their_bonds": {"Cl to 1 Al and 2 Ru": 5}, "bonds_to_the_slab_Å": {"Cl–Al": "2.35 to 2.39", "Cl–Ru": "2.49 to 2.54"}, "to_the_nearest_other_copy_Å": "3.57 to 3.94", "mean_bader_charge_e": -0.62, "work_function_eV": 5.09, "largest_move_of_a_slab_atom_Å": 0.21, "the_last_copy's_wavenumbers_cm-1": "114 161 230", "structure_Å": "Cl 5.88 3.18 1.89; Cl -0.99 8.03 1.86; Cl 2.64 9.02 1.90; Cl -0.71 4.28 1.90; Cl 9.34 0.73 1.92"}}, {"copies": 6, "per_nm²": 5.9, "each_further_copy_eV": {"rev-vdW-DF2": -2.28, "r²SCAN+rVV10": -2.61, "optB88-vdW": -2.28, "RPBE": -1.77, "range": "0.84 eV, 38% of their mean size (0.33 eV without RPBE)", "signs": "agree"}, "mean_of_all_copies_eV": {"rev-vdW-DF2": -2.27, "r²SCAN+rVV10": -2.54, "optB88-vdW": -2.27, "RPBE": -1.79}, "in_rev-vdW-DF2": {"copies_by_their_bonds": {"Cl to 1 Al and 2 Ru": 6}, "bonds_to_the_slab_Å": {"Cl–Al": "2.34 to 2.36", "Cl–Ru": "2.49 to 2.54"}, "to_the_nearest_other_copy_Å": "3.56 to 3.61", "mean_bader_charge_e": -0.61, "work_function_eV": 5.07, "largest_move_of_a_slab_atom_Å": 0.21, "the_last_copy's_wavenumbers_cm-1": "130 148 230", "structure_Å": "Cl 6.11 6.57 1.90; Cl 2.70 9.03 1.89; Cl 2.48 5.48 1.88; Cl 9.44 0.76 1.90; Cl -0.97 8.08 1.89; Cl 2.70 1.86 1.88"}}, {"copies": 8, "per_nm²": 7.9, "each_further_copy_eV": {"rev-vdW-DF2": -2.05, "r²SCAN+rVV10": -2.34, "optB88-vdW": -2.05, "RPBE": -1.51, "range": "0.83 eV, 42% of their mean size (0.29 eV without RPBE)", "signs": "agree"}, "mean_of_all_copies_eV": {"rev-vdW-DF2": -2.22, "r²SCAN+rVV10": -2.49, "optB88-vdW": -2.22, "RPBE": -1.72}, "in_rev-vdW-DF2": {"copies_by_their_bonds": {"Cl to 1 Al and 2 Ru": 8}, "bonds_to_the_slab_Å": {"Cl–Al": "2.32 to 2.33", "Cl–Ru": "2.53"}, "to_the_nearest_other_copy_Å": "3.56 to 3.57", "mean_bader_charge_e": -0.61, "work_function_eV": 5.02, "largest_move_of_a_slab_atom_Å": 0.13, "the_last_copy's_wavenumbers_cm-1": "144 144 233", "structure_Å": "Cl 0.94 6.67 1.87; Cl 4.39 4.22 1.87; Cl 7.85 1.78 1.87; Cl -2.52 9.11 1.87; Cl 0.79 3.11 1.87; Cl 4.25 0.66 1.87; Cl 4.25 7.99 1.87; Cl 7.70 5.55 1.87"}}, {"copies": 10, "per_nm²": 9.9, "each_further_copy_eV": {"rev-vdW-DF2": -0.92, "r²SCAN+rVV10": -1.14, "optB88-vdW": -0.9, "RPBE": -0.2, "range": "0.94 eV, 119% of their mean size (0.24 eV without RPBE)", "signs": "agree"}, "mean_of_all_copies_eV": {"rev-vdW-DF2": -1.96, "r²SCAN+rVV10": -2.22, "optB88-vdW": -1.95, "RPBE": -1.42}, "in_rev-vdW-DF2": {"copies_by_their_bonds": {"Cl to 1 Al and 2 Ru": 4, "Cl to 2 Al and 2 Ru": 4, "Cl to 1 Ru": 2}, "bonds_to_the_slab_Å": {"Cl–Al": "2.32 to 2.50", "Cl–Ru": "2.40 to 2.67"}, "to_the_nearest_other_copy_Å": "2.96 to 3.12", "mean_bader_charge_e": -0.59, "work_function_eV": 5.41, "largest_move_of_a_slab_atom_Å": 0.29, "the_last_copy_is_bonded": "Cl to 1 Ru", "the_last_copy's_wavenumbers_cm-1": "95 162 252", "structure_Å": "Cl 4.57 4.41 1.81; Cl 6.05 1.22 1.88; Cl 7.14 7.79 2.34; Cl 7.79 3.69 1.70; Cl -0.86 6.11 1.62; Cl 4.07 7.81 1.81; Cl 9.55 0.89 1.81; Cl 0.84 8.53 1.70; Cl 2.55 1.55 1.81; Cl 1.50 4.44 2.34"}}, {"copies": 11, "per_nm²": 10.9, "each_further_copy_eV": {"rev-vdW-DF2": -0.11, "r²SCAN+rVV10": -0.29, "optB88-vdW": -0.03, "RPBE": 0.71, "range": "1.00 eV, 351% of their mean size (0.26 eV without RPBE)", "signs": "differ, but only by RPBE's"}, "mean_of_all_copies_eV": {"rev-vdW-DF2": -1.79, "r²SCAN+rVV10": -2.05, "optB88-vdW": -1.78, "RPBE": -1.22}, "in_rev-vdW-DF2": {"copies_by_their_bonds": {"Cl to 1 Al and 2 Ru": 6, "Cl to 2 Al and 2 Ru": 4, "Cl to 1 Ru": 1}, "bonds_to_the_slab_Å": {"Cl–Al": "2.28 to 2.79", "Cl–Ru": "2.40 to 2.69"}, "to_the_nearest_other_copy_Å": "2.91 to 3.01", "mean_bader_charge_e": -0.57, "work_function_eV": 5.21, "largest_move_of_a_slab_atom_Å": 0.3, "the_last_copy_is_bonded": "Cl to 1 Al and 2 Ru", "the_last_copy's_wavenumbers_cm-1": "145 204 235", "structure_Å": "Cl 0.93 1.19 1.65; Cl 6.17 8.49 1.73; Cl 7.68 5.78 1.88; Cl 4.24 6.19 1.81; Cl 2.71 3.58 1.70; Cl 0.99 6.57 1.70; Cl -0.37 9.16 2.40; Cl 8.22 1.54 1.85; Cl -0.37 3.94 2.17; Cl 5.71 3.10 1.93; Cl 2.65 9.25 1.91"}}, {"copies": 12, "per_nm²": 11.8, "each_further_copy_eV": {"rev-vdW-DF2": -0.26, "r²SCAN+rVV10": -0.14, "optB88-vdW": -0.26, "RPBE": 0.53, "range": "0.79 eV, 266% of their mean size (0.12 eV without RPBE)", "signs": "differ, but only by RPBE's"}, "mean_of_all_copies_eV": {"rev-vdW-DF2": -1.66, "r²SCAN+rVV10": -1.89, "optB88-vdW": -1.65, "RPBE": -1.08}, "in_rev-vdW-DF2": {"copies_by_their_bonds": {"Cl to 1 Ru": 4, "Cl to 1 Al and 2 Ru": 4, "Cl to 2 Al and 2 Ru": 4}, "bonds_to_the_slab_Å": {"Cl–Al": "2.28 to 2.43", "Cl–Ru": "2.34 to 2.69"}, "to_the_nearest_other_copy_Å": "2.98 to 3.00", "mean_bader_charge_e": -0.53, "work_function_eV": 5.45, "largest_move_of_a_slab_atom_Å": 0.22, "the_last_copy_is_bonded": "Cl to 1 Al and 2 Ru", "the_last_copy's_wavenumbers_cm-1": "217 247 251", "structure_Å": "Cl -0.24 9.35 2.33; Cl 1.03 6.61 1.84; Cl 5.98 8.60 1.71; Cl 7.94 1.72 1.84; Cl 4.93 2.00 2.33; Cl 4.25 6.16 1.71; Cl -1.98 6.89 2.33; Cl 0.79 1.27 1.71; Cl 2.52 3.72 1.71; Cl 6.67 4.46 2.33; Cl -0.67 4.14 1.70; Cl 6.24 -0.74 1.70"}}, {"copies": 13, "per_nm²": 12.8, "each_further_copy_eV": {"rev-vdW-DF2": 1.65, "r²SCAN+rVV10": 1.87, "optB88-vdW": 1.66, "RPBE": 2.37, "range": "0.72 eV, 38% of their mean size (0.22 eV without RPBE)", "signs": "agree"}, "mean_of_all_copies_eV": {"rev-vdW-DF2": -1.41, "r²SCAN+rVV10": -1.6, "optB88-vdW": -1.4, "RPBE": -0.81}, "in_rev-vdW-DF2": {"copies_by_their_bonds": {"Cl to 1 Ru": 4, "Cl to 2 Al and 2 Ru": 3, "Cl to 1 Al and 1 Ru": 2, "Cl to 2 Al and 1 Ru": 2, "Cl to 1 Al and 2 Ru": 2}, "bonds_to_the_slab_Å": {"Cl–Al": "2.23 to 2.50", "Cl–Ru": "2.36 to 2.76"}, "to_the_nearest_other_copy_Å": "2.71 to 3.00", "mean_bader_charge_e": -0.53, "work_function_eV": 6.04, "largest_move_of_a_slab_atom_Å": 0.34, "the_last_copy_is_bonded": "Cl to 1 Al and 2 Ru", "the_last_copy's_wavenumbers_cm-1": "250 282 298", "structure_Å": "Cl -0.08 8.88 2.07; Cl 2.06 6.62 2.67; Cl 5.57 8.89 1.88; Cl 7.80 1.74 1.65; Cl 4.85 2.06 2.32; Cl 4.65 5.96 1.70; Cl -0.43 5.80 1.58; Cl 7.75 7.35 2.33; Cl 1.11 0.95 1.70; Cl 2.47 3.75 1.62; Cl 7.15 4.45 2.07; Cl -0.37 3.18 2.67; Cl 6.14 -0.61 1.65"}}, {"copies": 16, "per_nm²": 15.8, "each_further_copy_eV": {"rev-vdW-DF2": 1.29, "r²SCAN+rVV10": 1.26, "optB88-vdW": 1.3, "RPBE": 2.06, "range": "0.80 eV, 54% of their mean size (0.04 eV without RPBE)", "signs": "agree"}, "mean_of_all_copies_eV": {"rev-vdW-DF2": -0.9, "r²SCAN+rVV10": -1.06, "optB88-vdW": -0.89, "RPBE": -0.27}, "in_rev-vdW-DF2": {"copies_by_their_bonds": {"Cl to 1 Ru": 8, "Cl to 1 Al and 2 Ru": 8}, "bonds_to_the_slab_Å": {"Cl–Al": "2.18", "Cl–Ru": "2.35 to 2.64"}, "to_the_nearest_other_copy_Å": "2.73", "mean_bader_charge_e": -0.41, "work_function_eV": 6.17, "largest_move_of_a_slab_atom_Å": 0.32, "the_last_copy_is_bonded": "Cl to 1 Al and 2 Ru", "the_last_copy's_wavenumbers_cm-1": "294 308 336", "structure_Å": "Cl 6.87 0.64 2.70; Cl 3.41 3.08 2.71; Cl -0.04 5.53 2.70; Cl 6.87 7.97 2.71; Cl 8.60 3.08 2.70; Cl 5.14 5.53 2.71; Cl 1.69 7.97 2.70; Cl 1.69 0.64 2.71; Cl 4.34 0.60 1.68; Cl 0.89 3.04 1.68; Cl 7.79 5.48 1.68; Cl 4.34 7.93 1.68; Cl 2.61 5.48 1.68; Cl -0.85 7.93 1.68; Cl 9.53 0.60 1.68; Cl 6.07 3.04 1.68"}}], "denser_layers": "The search stopped once further copies bound over 3.5 eV more weakly than a lone one on PET-MAD. Beyond 12 in the cell further copies bind over 3.5 eV more weakly than a lone one in rev-vdW-DF2, so those rows are forced packings. A real layer may saturate well before that.", "unevenness": "In rev-vdW-DF2 these counts lie above patches of a thinner and a denser layer: 13 (0.27 eV a cell). Either the copies gather into islands, or the cell or the search missed a lower arrangement.", "lower_structures": ["In rev-vdW-DF2, with 13 in the cell, a start in which a copy rose out of contact with the slab ended 1.52 eV a cell lower, so that layer is at best metastable."], "whether_the_methods_agree_on_further_copies": {"margin_eV": 0.05, "on_each_member's_sign": {"agree": 8, "disagree": 2}, "on_each_pair's_order": {"agree": 38, "disagree": 2, "too_close_to_tell": 5}}, "run_times": ["a search for a fragment's layers with the learned potential PET-MAD (80 atoms): 1,216 s on 16 vCPUs (Intel Xeon).", "anneals by molecular dynamics, and relaxations with a learned potential, and not DFT, 10 runs (65 to 80 atoms): 80 to 145 s each on one shared H100.", "relaxations with a learned potential, and not DFT, 10 runs (65 to 80 atoms): 1 to 3 s each on one shared H100.", "rev-vdW-DF2 relaxation of a slab in our DFT code, 36 runs (64 to 80 atoms): 22 to 182 s each on 16 vCPUs (AMD EPYC, Intel Xeon).", "rev-vdW-DF2 single point on a slab in our DFT code, with a search for lower electronic states, 12 runs (64 to 80 atoms): 40 to 931 s each on 16 vCPUs (AMD EPYC, Intel Xeon).", "r²SCAN+rVV10 single point on a slab in our DFT code, with a search for lower electronic states, 11 runs (64 to 80 atoms): 60 to 220 s each on 16 vCPUs (AMD EPYC, Intel Xeon).", "optB88-vdW single point on a slab in our DFT code, with a search for lower electronic states, 11 runs (64 to 80 atoms): 31 to 63 s each on 16 vCPUs (AMD EPYC, Intel Xeon).", "RPBE single point on a slab in our DFT code, with a search for lower electronic states, 11 runs (64 to 80 atoms): 19 to 48 s each on 16 vCPUs (AMD EPYC, Intel Xeon).", "rev-vdW-DF2 force constants of an adsorbate by finite differences in our DFT code, 10 runs (65 to 80 atoms): 47 to 156 s each on 16 vCPUs (AMD EPYC, Intel Xeon)."]}